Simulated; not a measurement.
{"formula": "MgCdTe2", "space_group": "Amm2", "property": "band gap under pressure", "method": {"name": "r²SCAN+rVV10, from cells of slightly less and more volume with the shape and atoms relaxed, at 0 K", "program": "dft", "known_error": "In our tests of r²SCAN on nine mostly stiff crystals without moments, the gap's dE/d ln V was on average 1.0 eV from the measured one and its dE/dP 7 meV per GPa, though a soft crystal's error per GPa can be many times that."}, "notes": ["The slopes leave out spin–orbit coupling, which can change them.", "The remaining notes are on the crystal's structure and ground state.", "The gap in r²SCAN+rVV10 is typically 20 to 30% too narrow, by our tests.", "With spin–orbit coupling a gap in r²SCAN+rVV10 is usually too narrow, so it needn't be nearer the real one than the gap without."], "caution": "The crystal's structure or ground state is in some doubt; see the notes after the results.", "structure": {"cell": {"a": 4.646, "b": 9.172, "c": 12.755}, "sites": [["Mg", "2a", 0, 0, 0], ["Mg", "2a", 0, 0, 0.2619], ["Cd", "4e", 0.5, 0.246, 0.5106], ["Te", "2b", 0.5, 0, 0.3804], ["Te", "2b", 0.5, 0, 0.8739], ["Te", "4d", 0, 0.2512, 0.1382]], "relaxed_in": "r²SCAN+rVV10", "starting_structure": "a calculated one from the Alexandria database"}, "values": {"gap_slope_with_pressure_meV_per_GPa": 54.6, "gap_slope_with_log_volume_eV": -1.24, "least_direct_gap_slope_with_log_volume_eV": -1.24, "hydrostatic_bulk_modulus_GPa": 22.6}, "ground_state": {"method": "r²SCAN+rVV10", "program": "dft", "energy_above_hull_meV_per_atom": 71, "band_gap_eV": 1.87, "band_gap_with_spin_orbit_eV": 1.65, "magnetic_order": "none"}, "notes_on_the_results": {"notes": ["With 2% less and more volume (steps of 0.02 in ln V), and the shape and atoms relaxed, the pressure changes by +0.47 and −0.43 GPa, which is a bulk modulus of 22.6 GPa. Each 1% of volume changes a by 0.12%, b by 0.36% and c by 0.52%.", "The r²SCAN+rVV10 gap changes by +21 meV when squeezed and by −28 meV when stretched, so dE/d ln V is −1.24 eV and dE/dP is 54.6 meV per GPa.", "The gap stays direct, so the least direct gap has nearly the same slope.", "The remaining notes are on the crystal's structure and ground state.", "Another structure of this formula, one from the Materials Project in space group R3m, lies 68 meV per atom below the crystal."]}, "run_times": {"this_property": ["r²SCAN+rVV10 relaxation in a fixed cell, 8 runs (8 atoms, 128 k-points): from 13 s (3 steps) to 22 s (4 steps) on 16 vCPUs (AMD EPYC), summing to 2.2 min.", "r²SCAN+rVV10 single point with band energies, 3 runs (8 atoms, 32 k-points, bands at 31 k-points): 14 to 16 s each on 4 vCPUs (AMD EPYC), summing to 45 s.", "Together these used 39 vCPU-minutes."]}}